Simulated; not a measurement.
{"material": "amorphous P₀.₈Al₀.₂O₁.₆₇N₀.₄₂ on GaN", "family": "amorphous insulators on GaN and silicon carbide", "design": {"channel": "GaN", "host": "P", "guest": "Al", "share": 0.2, "nitrogen": 0.2}, "what": "one periodic stack of amorphous P₀.₈Al₀.₂O₁.₆₇N₀.₄₂ and GaN(0001), with two interfaces", "formula": "Al8Ga120H18N138O74P32", "method": "Quenched from the melt with the learned potential PET-MAD, and partly relaxed in r²SCAN with the channel's inner planes held. The barriers use this stack's line-up, HSE06 edges for the channel, and dielectric-dependent PBE0 edges for the vibrating glass. The channel is two mirrored halves, whose backs are capped with hydrogen and face each other across a gap.", "check_against_measurements": {"summary": "Barriers for holes were compared with 18 photoemission values from three groups, mostly of simple oxides on GaN. A change of insulator within one group's values was 0.63 eV off, against 1.03 eV for predicting no change, but among the metal oxides alone it was hardly better than predicting no change. Barriers for electrons failed the same check (1.6 eV off, no better than no change), and oxynitrides, the interface's own dipole and the other properties are unchecked.", "properties": {"barrier for holes": {"bar": "missed, with an error in a change of 0.63 eV, where 0.5 was allowed and predicting no change gives 1.03", "least_change_taken_as_resolved": "0.65 eV"}}, "failed": {"barrier for electrons": "an error in a change of 1.63 eV, against a bar of 0.50 and 1.60 for predicting no change"}}, "known_limit": "Against 12 measured cases on GaN and SiC, ten of this method's conduction edges were within about 0.8 eV, as often high as low. MgO's was about 3 eV too low, and that of an oxide of Al and Ti 1.5 eV too high. So a change in the barrier for electrons between insulators was no better than predicting none.", "caveats": ["By our own rule, a cell is partly crystallised if its cations' strongest Bragg peak is over half a perfect crystal's. Glassy ones have 0.15 to 0.4 of it, and some lie between.", "The hybrid's gaps of these glasses can miss those of real films by about 2 eV either way. Silica's is 9.9 eV against a measured 8.9 (Afanas'ev and Stesmans, 2000), and MgO's barriers on GaN are 2.3 eV for holes and 0.1 for electrons, against a measured 1.2 and 2.8 (Supardan and colleagues, 2019)."], "quench_ps": 13.8, "partly_crystallised": false, "strongest_bragg_peak_of_the_cations": 0.243, "barriers_ev": {"electrons": null, "holes": null}, "r2scan_gap_at_one_k_point_ev": 0.066, "largest_force_left_ev_angstrom": 0.179, "structure_from_learned_potential": {"lattice_angstrom": [[9.567, 5.524, 0.0], [-9.567, 5.524, 0.0], [0.0, 0.0, 49.133]], "sites_fractional": [["Ga", 0.0087, 0.506, 0.5739], ["Ga", 0.1628, 0.8358, 0.57], ["Ga", 0.9999, 0.0007, 0.5692], ["Ga", 0.1696, 0.339, 0.5703], ["Ga", 0.3372, 0.6724, 0.5723], ["Ga", 0.3335, 0.1682, 0.572], ["Ga", 0.513, 0.5087, 0.5718], ["Ga", 0.6725, 0.8362, 0.5716], ["Ga", 0.5116, 0.0168, 0.5691], ["Ga", 0.663, 0.3239, 0.5694], ["Ga", 0.8346, 0.6719, 0.5717], ["Ga", 0.8381, 0.1674, 0.5716], ["N", 0.1703, 0.671, 0.5582], ["N", 0.3348, 0.0019, 0.5584], ["N", 0.1702, 0.1716, 0.5585], ["N", 0.3419, 0.5065, 0.5592], ["N", 0.5039, 0.8419, 0.5599], ["N", 0.5005, 0.3348, 0.5584], ["N", 0.6714, 0.6713, 0.5561], ["N", 0.8351, 0.0009, 0.557], ["N", 0.6791, 0.1713, 0.5545], ["N", 0.8343, 0.4988, 0.5613], ["N", 0.9995, 0.8342, 0.5557], ["N", 0.0013, 0.3388, 0.5578], ["Ga", 0.1669, 0.6669, 0.5187], ["Ga", 0.333, 1.0, 0.5184], ["Ga", 0.1673, 0.1674, 0.5184], ["Ga", 0.3354, 0.5013, 0.519], ["Ga", 0.5008, 0.8342, 0.5191], ["Ga", 0.4998, 0.3339, 0.5186], ["Ga", 0.6676, 0.6674, 0.5179], ["Ga", 0.8329, 0.9997, 0.5181], ["Ga", 0.6687, 0.1672, 0.5166], ["Ga", 0.8343, 0.5005, 0.5195], ["Ga", 0.9992, 0.8329, 0.5174], ["Ga", 0.9989, 0.334, 0.5186], ["N", 0.0, 0.5, 0.5052], ["N", 0.1667, 0.8333, 0.5052], ["N", 0.0, 0.0, 0.5052], ["N", 0.1667, 0.3333, 0.5052], ["N", 0.3333, 0.6667, 0.5052], ["N", 0.3333, 0.1667, 0.5052], ["N", 0.5, 0.5, 0.5052], ["N", 0.6667, 0.8333, 0.5052], ["N", 0.5, 0.0, 0.5052], ["N", 0.6667, 0.3333, 0.5052], ["N", 0.8333, 0.6667, 0.5052], ["N", 0.8333, 0.1667, 0.5052], ["Ga", 0.0, 0.5, 0.4653], ["Ga", 0.1667, 0.8333, 0.4653], ["Ga", 0.0, 0.0, 0.4653], ["Ga", 0.1667, 0.3333, 0.4653], ["Ga", 0.3333, 0.6667, 0.4653], ["Ga", 0.3333, 0.1667, 0.4653], ["Ga", 0.5, 0.5, 0.4653], ["Ga", 0.6667, 0.8333, 0.4653], ["Ga", 0.5, 0.0, 0.4653], ["Ga", 0.6667, 0.3333, 0.4653], ["Ga", 0.8333, 0.6667, 0.4653], ["Ga", 0.8333, 0.1667, 0.4653], ["N", 0.1667, 0.6667, 0.4523], ["N", 0.3333, 1.0, 0.4523], ["N", 0.1667, 0.1667, 0.4523], ["N", 0.3333, 0.5, 0.4523], ["N", 0.5, 0.8333, 0.4523], ["N", 0.5, 0.3333, 0.4523], ["N", 0.6667, 0.6667, 0.4523], ["N", 0.8333, 1.0, 0.4523], ["N", 0.6667, 0.1667, 0.4523], ["N", 0.8333, 0.5, 0.4523], ["N", 0.0, 0.8333, 0.4523], ["N", 1.0, 0.3333, 0.4523], ["Ga", 0.1667, 0.6667, 0.4125], ["Ga", 0.3333, 1.0, 0.4125], ["Ga", 0.1667, 0.1667, 0.4125], ["Ga", 0.3333, 0.5, 0.4125], ["Ga", 0.5, 0.8333, 0.4125], ["Ga", 0.5, 0.3333, 0.4125], ["Ga", 0.6667, 0.6667, 0.4125], ["Ga", 0.8333, 1.0, 0.4125], ["Ga", 0.6667, 0.1667, 0.4125], ["Ga", 0.8333, 0.5, 0.4125], ["Ga", 0.0, 0.8333, 0.4125], ["Ga", 1.0, 0.3333, 0.4125], ["N", 0.0, 0.5, 0.3994], ["N", 0.1667, 0.8333, 0.3994], ["N", 0.0, 0.0, 0.3994], ["N", 0.1667, 0.3333, 0.3994], ["N", 0.3333, 0.6667, 0.3994], ["N", 0.3333, 0.1667, 0.3994], ["N", 0.5, 0.5, 0.3994], ["N", 0.6667, 0.8333, 0.3994], ["N", 0.5, 0.0, 0.3994], ["N", 0.6667, 0.3333, 0.3994], ["N", 0.8333, 0.6667, 0.3994], ["N", 0.8333, 0.1667, 0.3994], ["Ga", 0.0, 0.5, 0.3596], ["Ga", 0.1667, 0.8333, 0.3596], ["Ga", 0.0, 0.0, 0.3596], ["Ga", 0.1667, 0.3333, 0.3596], ["Ga", 0.3333, 0.6667, 0.3596], ["Ga", 0.3333, 0.1667, 0.3596], ["Ga", 0.5, 0.5, 0.3596], ["Ga", 0.6667, 0.8333, 0.3596], ["Ga", 0.5, 0.0, 0.3596], ["Ga", 0.6667, 0.3333, 0.3596], ["Ga", 0.8333, 0.6667, 0.3596], ["Ga", 0.8333, 0.1667, 0.3596], ["N", 0.1667, 0.6667, 0.3466], ["N", 0.3333, 1.0, 0.3466], ["N", 0.1667, 0.1667, 0.3466], ["N", 0.3333, 0.5, 0.3466], ["N", 0.5, 0.8333, 0.3466], ["N", 0.5, 0.3333, 0.3466], ["N", 0.6667, 0.6667, 0.3466], ["N", 0.8333, 1.0, 0.3466], ["N", 0.6667, 0.1667, 0.3466], ["N", 0.8333, 0.5, 0.3466], ["N", 0.0, 0.8333, 0.3466], ["N", 1.0, 0.3333, 0.3466], ["H", 0.3333, 1.0, 0.3258], ["H", 0.1667, 0.1667, 0.3258], ["H", 0.3333, 0.5, 0.3258], ["H", 0.5, 0.8333, 0.3258], ["H", 0.6667, 0.6667, 0.3258], ["H", 0.6667, 0.1667, 0.3258], ["H", 0.8333, 0.5, 0.3258], ["H", 0.0, 0.8333, 0.3258], ["H", 1.0, 0.3333, 0.3258], ["Ga", 0.0093, 0.5041, 0.0038], ["Ga", 0.1702, 0.838, 0.0003], ["Ga", 0.0093, 0.0093, 0.9957], ["Ga", 0.1562, 0.3201, 0.0005], ["Ga", 0.3359, 0.6658, 0.0008], ["Ga", 0.3399, 0.1683, 0.9996], ["Ga", 0.5001, 0.4987, 0.0065], ["Ga", 0.6646, 0.8346, 0.0004], ["Ga", 0.5069, 0.0027, 0.0008], ["Ga", 0.6736, 0.336, 0.9997], ["Ga", 0.8396, 0.6671, 0.0016], ["Ga", 0.841, 0.1789, 0.9985], ["N", 0.1748, 0.6741, 0.0136], ["N", 0.339, 0.0035, 0.0128], ["N", 0.1741, 0.1635, 0.0133], ["N", 0.328, 0.4917, 0.0128], ["N", 0.4999, 0.8317, 0.0142], ["N", 0.5046, 0.3339, 0.0133], ["N", 0.6692, 0.667, 0.0128], ["N", 0.8366, 0.0037, 0.0096], ["N", 0.6725, 0.1725, 0.0137], ["N", 0.8387, 0.5006, 0.014], ["N", 0.0016, 0.8374, 0.0127], ["N", 0.003, 0.3352, 0.0155], ["Ga", 0.1682, 0.6686, 0.0533], ["Ga", 0.3343, 0.0006, 0.0526], ["Ga", 0.1673, 0.1653, 0.0527], ["Ga", 0.3305, 0.4984, 0.0534], ["Ga", 0.4999, 0.8336, 0.0533], ["Ga", 0.5004, 0.3312, 0.0535], ["Ga", 0.6686, 0.6683, 0.0536], ["Ga", 0.8352, 0.0018, 0.0514], ["Ga", 0.6681, 0.1677, 0.0528], ["Ga", 0.8335, 0.4993, 0.0534], ["Ga", 0.001, 0.8351, 0.0524], ["Ga", 0.9996, 0.3325, 0.0539], ["N", 0.0, 0.5, 0.0659], ["N", 0.1667, 0.8333, 0.0659], ["N", 0.0, 0.0, 0.0659], ["N", 0.1667, 0.3333, 0.0659], ["N", 0.3333, 0.6667, 0.0659], ["N", 0.3333, 0.1667, 0.0659], ["N", 0.5, 0.5, 0.0659], ["N", 0.6667, 0.8333, 0.0659], ["N", 0.5, 0.0, 0.0659], ["N", 0.6667, 0.3333, 0.0659], ["N", 0.8333, 0.6667, 0.0659], ["N", 0.8333, 0.1667, 0.0659], ["Ga", 0.0, 0.5, 0.1057], ["Ga", 0.1667, 0.8333, 0.1057], ["Ga", 0.0, 0.0, 0.1057], ["Ga", 0.1667, 0.3333, 0.1057], ["Ga", 0.3333, 0.6667, 0.1057], ["Ga", 0.3333, 0.1667, 0.1057], ["Ga", 0.5, 0.5, 0.1057], ["Ga", 0.6667, 0.8333, 0.1057], ["Ga", 0.5, 0.0, 0.1057], ["Ga", 0.6667, 0.3333, 0.1057], ["Ga", 0.8333, 0.6667, 0.1057], ["Ga", 0.8333, 0.1667, 0.1057], ["N", 0.1667, 0.6667, 0.1187], ["N", 0.3333, 1.0, 0.1187], ["N", 0.1667, 0.1667, 0.1187], ["N", 0.3333, 0.5, 0.1187], ["N", 0.5, 0.8333, 0.1187], ["N", 0.5, 0.3333, 0.1187], ["N", 0.6667, 0.6667, 0.1187], ["N", 0.8333, 1.0, 0.1187], ["N", 0.6667, 0.1667, 0.1187], ["N", 0.8333, 0.5, 0.1187], ["N", 0.0, 0.8333, 0.1187], ["N", 1.0, 0.3333, 0.1187], ["Ga", 0.1667, 0.6667, 0.1586], ["Ga", 0.3333, 1.0, 0.1586], ["Ga", 0.1667, 0.1667, 0.1586], ["Ga", 0.3333, 0.5, 0.1586], ["Ga", 0.5, 0.8333, 0.1586], ["Ga", 0.5, 0.3333, 0.1586], ["Ga", 0.6667, 0.6667, 0.1586], ["Ga", 0.8333, 1.0, 0.1586], ["Ga", 0.6667, 0.1667, 0.1586], ["Ga", 0.8333, 0.5, 0.1586], ["Ga", 0.0, 0.8333, 0.1586], ["Ga", 1.0, 0.3333, 0.1586], ["N", 0.0, 0.5, 0.1716], ["N", 0.1667, 0.8333, 0.1716], ["N", 0.0, 0.0, 0.1716], ["N", 0.1667, 0.3333, 0.1716], ["N", 0.3333, 0.6667, 0.1716], ["N", 0.3333, 0.1667, 0.1716], ["N", 0.5, 0.5, 0.1716], ["N", 0.6667, 0.8333, 0.1716], ["N", 0.5, 0.0, 0.1716], ["N", 0.6667, 0.3333, 0.1716], ["N", 0.8333, 0.6667, 0.1716], ["N", 0.8333, 0.1667, 0.1716], ["Ga", 0.0, 0.5, 0.2114], ["Ga", 0.1667, 0.8333, 0.2114], ["Ga", 0.0, 0.0, 0.2114], ["Ga", 0.1667, 0.3333, 0.2114], ["Ga", 0.3333, 0.6667, 0.2114], ["Ga", 0.3333, 0.1667, 0.2114], ["Ga", 0.5, 0.5, 0.2114], ["Ga", 0.6667, 0.8333, 0.2114], ["Ga", 0.5, 0.0, 0.2114], ["Ga", 0.6667, 0.3333, 0.2114], ["Ga", 0.8333, 0.6667, 0.2114], ["Ga", 0.8333, 0.1667, 0.2114], ["N", 0.1667, 0.6667, 0.2245], ["N", 0.3333, 1.0, 0.2245], ["N", 0.1667, 0.1667, 0.2245], ["N", 0.3333, 0.5, 0.2245], ["N", 0.5, 0.8333, 0.2245], ["N", 0.5, 0.3333, 0.2245], ["N", 0.6667, 0.6667, 0.2245], ["N", 0.8333, 1.0, 0.2245], ["N", 0.6667, 0.1667, 0.2245], ["N", 0.8333, 0.5, 0.2245], ["N", 0.0, 0.8333, 0.2245], ["N", 1.0, 0.3333, 0.2245], ["H", 0.3333, 1.0, 0.2452], ["H", 0.1667, 0.1667, 0.2452], ["H", 0.3333, 0.5, 0.2452], ["H", 0.5, 0.8333, 0.2452], ["H", 0.6667, 0.6667, 0.2452], ["H", 0.6667, 0.1667, 0.2452], ["H", 0.8333, 0.5, 0.2452], ["H", 0.0, 0.8333, 0.2452], ["H", 1.0, 0.3333, 0.2452], ["N", 0.9838, 0.2389, 0.6462], ["O", 0.889, 0.5551, 0.7212], ["N", 0.795, 0.1176, 0.6074], ["O", 0.8343, 0.2699, 0.9656], ["P", 0.9486, 0.3904, 0.9489], ["O", 0.1144, 0.8396, 0.6057], ["O", 0.7917, 0.9698, 0.8767], ["O", 0.7373, 0.2892, 0.7265], ["N", 0.3543, 0.612, 0.756], ["O", 0.7127, 0.0961, 0.8469], ["O", 0.0151, 0.3445, 0.9273], ["P", 0.0012, 0.6783, 0.8048], ["P", 0.0187, 0.4735, 0.8407], ["O", 0.9137, 0.4171, 0.8647], ["P", 0.5996, 0.906, 0.7493], ["N", 0.5425, 0.2344, 0.6471], ["Al", 0.5662, 0.9858, 0.9339], ["P", 0.839, 0.2055, 0.6339], ["O", 0.7111, 0.6968, 0.7778], ["P", 0.7726, 0.512, 0.9467], ["O", 0.1629, 0.9388, 0.7527], ["P", 0.6812, 0.6768, 0.6212], ["O", 0.499, 0.023, 0.8138], ["O", 0.7795, 0.8343, 0.9177], ["P", 0.3191, 0.1853, 0.9325], ["O", 0.0389, 0.6206, 0.8328], ["O", 0.9723, 0.0814, 0.9126], ["O", 0.3174, 0.6658, 0.61], ["O", 0.7793, 0.5493, 0.8687], ["O", 0.2113, 0.7426, 0.6456], ["O", 0.1752, 0.326, 0.6969], ["O", 0.3776, 0.9573, 0.7706], ["O", 0.2539, 0.3119, 0.6416], ["O", 0.6128, 0.6808, 0.8781], ["O", 0.4369, 0.2445, 0.9101], ["O", 0.3728, 0.2052, 0.9616], ["O", 0.9394, 0.7635, 0.8154], ["P", 0.2933, 0.5322, 0.829], ["P", 0.1013, 0.8939, 0.9429], ["O", 0.3605, 0.6335, 0.9647], ["O", 0.018, 0.7932, 0.922], ["P", 0.6972, 0.2851, 0.6566], ["O", 0.3779, 0.1556, 0.8011], ["O", 0.8534, 0.2936, 0.77], ["Al", 0.6624, 0.6576, 0.9096], ["N", 0.1006, 0.4903, 0.7731], ["N", 0.5714, 0.8312, 0.8426], ["O", 0.7024, 0.8547, 0.7406], ["O", 0.0717, 0.1003, 0.7225], ["P", 0.2574, 0.5527, 0.7815], ["P", 0.7554, 0.407, 0.8663], ["O", 0.6634, 0.3904, 0.9637], ["O", 0.6243, 0.7968, 0.9641], ["N", 0.7471, 0.3871, 0.6807], ["O", 0.0523, 0.2111, 0.9709], ["O", 0.4053, 0.9782, 0.6252], ["P", 0.457, 0.098, 0.7883], ["P", 0.1963, 0.2027, 0.704], ["Al", 0.0678, 0.2194, 0.9354], ["P", 0.8183, 0.979, 0.9084], ["Al", 0.8107, 0.8085, 0.8084], ["P", 0.1866, 0.6109, 0.6283], ["O", 0.1825, 0.852, 0.963], ["O", 0.0552, 0.5634, 0.6107], ["O", 0.0585, 0.5022, 0.9675], ["Al", 0.1456, 0.463, 0.6895], ["O", 0.4752, 0.8057, 0.9267], ["N", 0.6822, 0.3007, 0.8912], ["N", 0.1732, 0.4964, 0.6505], ["O", 0.3346, 0.2351, 0.7136], ["O", 0.5646, 0.1694, 0.5972], ["Al", 0.4798, 0.8443, 0.8106], ["O", 0.6777, 0.6806, 0.8297], ["O", 0.6688, 0.6745, 0.6508], ["N", 0.0114, 0.8701, 0.6501], ["N", 0.1577, 0.4778, 0.8475], ["N", 0.899, 0.5428, 0.7877], ["Al", 0.0478, 0.9342, 0.7282], ["P", 0.351, 0.8911, 0.655], ["P", 0.1228, 0.9533, 0.6716], ["O", 0.2281, 0.0275, 0.9261], ["O", 0.7361, 0.0387, 0.9218], ["O", 0.2236, 0.7535, 0.7425], ["P", 0.2155, 0.8504, 0.7651], ["O", 0.5124, 0.6015, 0.9311], ["P", 0.7278, 0.967, 0.8478], ["O", 0.3445, 0.1603, 0.6101], ["O", 0.8299, 0.9618, 0.8281], ["O", 0.5778, 0.8829, 0.7801], ["O", 0.7001, 0.0707, 0.7455], ["P", 0.1421, 0.3419, 0.6357], ["O", 0.6435, 0.7821, 0.6071], ["O", 0.8884, 0.9338, 0.7788], ["O", 0.8833, 0.7979, 0.7369], ["O", 0.0061, 0.9922, 0.6063], ["O", 0.5492, 0.0239, 0.9661], ["N", 0.1504, 0.7771, 0.7921], ["O", 0.2745, 0.9737, 0.6651], ["O", 0.8517, 0.6417, 0.9645], ["P", 0.8493, 0.4281, 0.7057], ["N", 0.8442, 0.7209, 0.6092], ["P", 0.3345, 0.7021, 0.7331], ["O", 0.6864, 0.3281, 0.8393], ["P", 0.5275, 0.1838, 0.8944], ["O", 0.7236, 0.1494, 0.6583], ["N", 0.4768, 0.8465, 0.7287], ["P", 0.4636, 0.1445, 0.622], ["O", 0.2625, 0.4367, 0.8013], ["O", 0.1545, 0.1063, 0.6757], ["N", 0.5921, 0.1978, 0.772], ["O", 0.0873, 0.8771, 0.6986], ["O", 0.1322, 0.3685, 0.6047], ["Al", 0.5842, 0.1466, 0.8416], ["P", 0.5681, 0.6754, 0.8487], ["O", 0.8763, 0.4654, 0.9342], ["P", 0.7112, 0.2152, 0.7535], ["N", 0.3259, 0.6667, 0.8083], ["P", 0.7988, 0.8166, 0.7587], ["O", 0.2676, 0.6228, 0.7068], ["O", 0.9723, 0.4018, 0.6999], ["O", 0.9425, 0.3727, 0.8157], ["O", 0.5015, 0.0633, 0.9126], ["N", 0.4181, 0.5465, 0.8457], ["O", 0.2409, 0.2637, 0.9277], ["O", 0.4589, 0.1201, 0.8668], ["P", 0.995, 0.8571, 0.6186], ["O", 0.8105, 0.3404, 0.6315], ["P", 0.9529, 0.4361, 0.7851], ["O", 0.0355, 0.966, 0.9599], ["P", 0.4908, 0.7085, 0.9467], ["O", 0.5882, 0.531, 0.6062], ["O", 0.7101, 0.5409, 0.9223]]}, "structure_after_r2scan": {"lattice_angstrom": [[9.567, 5.524, 0.0], [-9.567, 5.524, 0.0], [0.0, 0.0, 49.133]], "sites_fractional": [["Ga", 0.0057, 0.507, 0.5733], ["Ga", 0.1593, 0.8358, 0.5703], ["Ga", 0.9975, 0.0002, 0.5691], ["Ga", 0.1672, 0.3393, 0.5703], ["Ga", 0.3338, 0.6721, 0.5726], ["Ga", 0.3306, 0.1685, 0.5711], ["Ga", 0.5098, 0.5074, 0.5713], ["Ga", 0.6683, 0.8336, 0.5716], ["Ga", 0.5068, 0.0148, 0.569], ["Ga", 0.6602, 0.3235, 0.5694], ["Ga", 0.8318, 0.6712, 0.571], ["Ga", 0.8354, 0.1678, 0.5711], ["N", 0.1681, 0.6718, 0.5583], ["N", 0.3314, 0.0013, 0.5583], ["N", 0.1668, 0.1715, 0.5585], ["N", 0.3392, 0.5068, 0.5594], ["N", 0.5008, 0.8405, 0.56], ["N", 0.4986, 0.3341, 0.5582], ["N", 0.6687, 0.6706, 0.5559], ["N", 0.8318, 0.0008, 0.5576], ["N", 0.6751, 0.17, 0.5549], ["N", 0.8317, 0.4982, 0.5609], ["N", 0.997, 0.8343, 0.5556], ["N", 0.9996, 0.339, 0.558], ["Ga", 0.1668, 0.6672, 0.5186], ["Ga", 0.3324, 0.9997, 0.5183], ["Ga", 0.1667, 0.1674, 0.5183], ["Ga", 0.3349, 0.5014, 0.519], ["Ga", 0.5003, 0.8339, 0.519], ["Ga", 0.4997, 0.3339, 0.5183], ["Ga", 0.6674, 0.6675, 0.5176], ["Ga", 0.8325, 0.9997, 0.5182], ["Ga", 0.6685, 0.1671, 0.5166], ["Ga", 0.8339, 0.5002, 0.5193], ["Ga", 0.9991, 0.8331, 0.5173], ["Ga", 0.999, 0.3341, 0.5185], ["N", 0.0, 0.5, 0.5052], ["N", 0.1667, 0.8333, 0.5052], ["N", 0.0, 0.0, 0.5052], ["N", 0.1667, 0.3333, 0.5052], ["N", 0.3333, 0.6667, 0.5052], ["N", 0.3333, 0.1667, 0.5052], ["N", 0.5, 0.5, 0.5052], ["N", 0.6667, 0.8333, 0.5052], ["N", 0.5, 0.0, 0.5052], ["N", 0.6667, 0.3333, 0.5052], ["N", 0.8333, 0.6667, 0.5052], ["N", 0.8333, 0.1667, 0.5052], ["Ga", 0.0, 0.5, 0.4653], ["Ga", 0.1667, 0.8333, 0.4653], ["Ga", 0.0, 0.0, 0.4653], ["Ga", 0.1667, 0.3333, 0.4653], ["Ga", 0.3333, 0.6667, 0.4653], ["Ga", 0.3333, 0.1667, 0.4653], ["Ga", 0.5, 0.5, 0.4653], ["Ga", 0.6667, 0.8333, 0.4653], ["Ga", 0.5, 0.0, 0.4653], ["Ga", 0.6667, 0.3333, 0.4653], ["Ga", 0.8333, 0.6667, 0.4653], ["Ga", 0.8333, 0.1667, 0.4653], ["N", 0.1667, 0.6667, 0.4523], ["N", 0.3333, 1.0, 0.4523], ["N", 0.1667, 0.1667, 0.4523], ["N", 0.3333, 0.5, 0.4523], ["N", 0.5, 0.8333, 0.4523], ["N", 0.5, 0.3333, 0.4523], ["N", 0.6667, 0.6667, 0.4523], ["N", 0.8333, 1.0, 0.4523], ["N", 0.6667, 0.1667, 0.4523], ["N", 0.8333, 0.5, 0.4523], ["N", 0.0, 0.8333, 0.4523], ["N", 1.0, 0.3333, 0.4523], ["Ga", 0.1667, 0.6667, 0.4125], ["Ga", 0.3333, 1.0, 0.4125], ["Ga", 0.1667, 0.1667, 0.4125], ["Ga", 0.3333, 0.5, 0.4125], ["Ga", 0.5, 0.8333, 0.4125], ["Ga", 0.5, 0.3333, 0.4125], ["Ga", 0.6667, 0.6667, 0.4125], ["Ga", 0.8333, 1.0, 0.4125], ["Ga", 0.6667, 0.1667, 0.4125], ["Ga", 0.8333, 0.5, 0.4125], ["Ga", 0.0, 0.8333, 0.4125], ["Ga", 1.0, 0.3333, 0.4125], ["N", 0.0, 0.5, 0.3994], ["N", 0.1667, 0.8333, 0.3994], ["N", 0.0, 0.0, 0.3994], ["N", 0.1667, 0.3333, 0.3994], ["N", 0.3333, 0.6667, 0.3994], ["N", 0.3333, 0.1667, 0.3994], ["N", 0.5, 0.5, 0.3994], ["N", 0.6667, 0.8333, 0.3994], ["N", 0.5, 0.0, 0.3994], ["N", 0.6667, 0.3333, 0.3994], ["N", 0.8333, 0.6667, 0.3994], ["N", 0.8333, 0.1667, 0.3994], ["Ga", 0.0, 0.5, 0.3596], ["Ga", 0.1667, 0.8333, 0.3596], ["Ga", 0.0, 0.0, 0.3596], ["Ga", 0.1667, 0.3333, 0.3596], ["Ga", 0.3333, 0.6667, 0.3596], ["Ga", 0.3333, 0.1667, 0.3596], ["Ga", 0.5, 0.5, 0.3596], ["Ga", 0.6667, 0.8333, 0.3596], ["Ga", 0.5, 0.0, 0.3596], ["Ga", 0.6667, 0.3333, 0.3596], ["Ga", 0.8333, 0.6667, 0.3596], ["Ga", 0.8333, 0.1667, 0.3596], ["N", 0.1667, 0.6667, 0.3466], ["N", 0.3333, 1.0, 0.3466], ["N", 0.1667, 0.1667, 0.3466], ["N", 0.3333, 0.5, 0.3466], ["N", 0.5, 0.8333, 0.3466], ["N", 0.5, 0.3333, 0.3466], ["N", 0.6667, 0.6667, 0.3466], ["N", 0.8333, 1.0, 0.3466], ["N", 0.6667, 0.1667, 0.3466], ["N", 0.8333, 0.5, 0.3466], ["N", 0.0, 0.8333, 0.3466], ["N", 1.0, 0.3333, 0.3466], ["H", 0.3333, 1.0, 0.3258], ["H", 0.1667, 0.1667, 0.3258], ["H", 0.3333, 0.5, 0.3258], ["H", 0.5, 0.8333, 0.3258], ["H", 0.6667, 0.6667, 0.3258], ["H", 0.6667, 0.1667, 0.3258], ["H", 0.8333, 0.5, 0.3258], ["H", 0.0, 0.8333, 0.3258], ["H", 1.0, 0.3333, 0.3258], ["Ga", 0.006, 0.5003, 0.0032], ["Ga", 0.1669, 0.8337, 0.0003], ["Ga", 0.0022, 0.0032, 0.9956], ["Ga", 0.1489, 0.3133, 0.9999], ["Ga", 0.334, 0.6572, 0.9991], ["Ga", 0.3358, 0.1648, 0.0003], ["Ga", 0.4965, 0.4958, 0.0054], ["Ga", 0.6596, 0.8296, 0.9979], ["Ga", 0.5056, 0.9989, 0.0013], ["Ga", 0.6717, 0.335, 0.0003], ["Ga", 0.8371, 0.6645, 0.0023], ["Ga", 0.8345, 0.1726, 0.9977], ["N", 0.1741, 0.6697, 0.0128], ["N", 0.337, 0.9998, 0.0126], ["N", 0.1684, 0.1585, 0.0131], ["N", 0.3228, 0.4848, 0.0129], ["N", 0.4958, 0.8238, 0.0135], ["N", 0.501, 0.331, 0.0134], ["N", 0.6662, 0.664, 0.0127], ["N", 0.8303, 0.9978, 0.0094], ["N", 0.6693, 0.1706, 0.0141], ["N", 0.8374, 0.4981, 0.0146], ["N", 0.0003, 0.8348, 0.0131], ["N", 0.9981, 0.3306, 0.0151], ["Ga", 0.1686, 0.6681, 0.0527], ["Ga", 0.3342, 0.0001, 0.0525], ["Ga", 0.1664, 0.1649, 0.0525], ["Ga", 0.3299, 0.4977, 0.0531], ["Ga", 0.4996, 0.832, 0.0527], ["Ga", 0.5001, 0.3315, 0.0534], ["Ga", 0.6679, 0.6681, 0.0531], ["Ga", 0.8335, 0.0003, 0.0509], ["Ga", 0.668, 0.1677, 0.0528], ["Ga", 0.8336, 0.499, 0.0536], ["Ga", 0.0008, 0.835, 0.0524], ["Ga", 0.9991, 0.332, 0.0536], ["N", 0.0, 0.5, 0.0659], ["N", 0.1667, 0.8333, 0.0659], ["N", 0.0, 0.0, 0.0659], ["N", 0.1667, 0.3333, 0.0659], ["N", 0.3333, 0.6667, 0.0659], ["N", 0.3333, 0.1667, 0.0659], ["N", 0.5, 0.5, 0.0659], ["N", 0.6667, 0.8333, 0.0659], ["N", 0.5, 0.0, 0.0659], ["N", 0.6667, 0.3333, 0.0659], ["N", 0.8333, 0.6667, 0.0659], ["N", 0.8333, 0.1667, 0.0659], ["Ga", 0.0, 0.5, 0.1057], ["Ga", 0.1667, 0.8333, 0.1057], ["Ga", 0.0, 0.0, 0.1057], ["Ga", 0.1667, 0.3333, 0.1057], ["Ga", 0.3333, 0.6667, 0.1057], ["Ga", 0.3333, 0.1667, 0.1057], ["Ga", 0.5, 0.5, 0.1057], ["Ga", 0.6667, 0.8333, 0.1057], ["Ga", 0.5, 0.0, 0.1057], ["Ga", 0.6667, 0.3333, 0.1057], ["Ga", 0.8333, 0.6667, 0.1057], ["Ga", 0.8333, 0.1667, 0.1057], ["N", 0.1667, 0.6667, 0.1187], ["N", 0.3333, 1.0, 0.1187], ["N", 0.1667, 0.1667, 0.1187], ["N", 0.3333, 0.5, 0.1187], ["N", 0.5, 0.8333, 0.1187], ["N", 0.5, 0.3333, 0.1187], ["N", 0.6667, 0.6667, 0.1187], ["N", 0.8333, 1.0, 0.1187], ["N", 0.6667, 0.1667, 0.1187], ["N", 0.8333, 0.5, 0.1187], ["N", 0.0, 0.8333, 0.1187], ["N", 1.0, 0.3333, 0.1187], ["Ga", 0.1667, 0.6667, 0.1586], ["Ga", 0.3333, 1.0, 0.1586], ["Ga", 0.1667, 0.1667, 0.1586], ["Ga", 0.3333, 0.5, 0.1586], ["Ga", 0.5, 0.8333, 0.1586], ["Ga", 0.5, 0.3333, 0.1586], ["Ga", 0.6667, 0.6667, 0.1586], ["Ga", 0.8333, 1.0, 0.1586], ["Ga", 0.6667, 0.1667, 0.1586], ["Ga", 0.8333, 0.5, 0.1586], ["Ga", 0.0, 0.8333, 0.1586], ["Ga", 1.0, 0.3333, 0.1586], ["N", 0.0, 0.5, 0.1716], ["N", 0.1667, 0.8333, 0.1716], ["N", 0.0, 0.0, 0.1716], ["N", 0.1667, 0.3333, 0.1716], ["N", 0.3333, 0.6667, 0.1716], ["N", 0.3333, 0.1667, 0.1716], ["N", 0.5, 0.5, 0.1716], ["N", 0.6667, 0.8333, 0.1716], ["N", 0.5, 0.0, 0.1716], ["N", 0.6667, 0.3333, 0.1716], ["N", 0.8333, 0.6667, 0.1716], ["N", 0.8333, 0.1667, 0.1716], ["Ga", 0.0, 0.5, 0.2114], ["Ga", 0.1667, 0.8333, 0.2114], ["Ga", 0.0, 0.0, 0.2114], ["Ga", 0.1667, 0.3333, 0.2114], ["Ga", 0.3333, 0.6667, 0.2114], ["Ga", 0.3333, 0.1667, 0.2114], ["Ga", 0.5, 0.5, 0.2114], ["Ga", 0.6667, 0.8333, 0.2114], ["Ga", 0.5, 0.0, 0.2114], ["Ga", 0.6667, 0.3333, 0.2114], ["Ga", 0.8333, 0.6667, 0.2114], ["Ga", 0.8333, 0.1667, 0.2114], ["N", 0.1667, 0.6667, 0.2245], ["N", 0.3333, 1.0, 0.2245], ["N", 0.1667, 0.1667, 0.2245], ["N", 0.3333, 0.5, 0.2245], ["N", 0.5, 0.8333, 0.2245], ["N", 0.5, 0.3333, 0.2245], ["N", 0.6667, 0.6667, 0.2245], ["N", 0.8333, 1.0, 0.2245], ["N", 0.6667, 0.1667, 0.2245], ["N", 0.8333, 0.5, 0.2245], ["N", 0.0, 0.8333, 0.2245], ["N", 1.0, 0.3333, 0.2245], ["H", 0.3333, 1.0, 0.2452], ["H", 0.1667, 0.1667, 0.2452], ["H", 0.3333, 0.5, 0.2452], ["H", 0.5, 0.8333, 0.2452], ["H", 0.6667, 0.6667, 0.2452], ["H", 0.6667, 0.1667, 0.2452], ["H", 0.8333, 0.5, 0.2452], ["H", 0.0, 0.8333, 0.2452], ["H", 1.0, 0.3333, 0.2452], ["N", 0.9759, 0.2483, 0.646], ["O", 0.86, 0.5435, 0.7243], ["N", 0.7935, 0.1324, 0.608], ["O", 0.8263, 0.2705, 0.9659], ["P", 0.94, 0.3874, 0.9486], ["O", 0.1083, 0.8417, 0.606], ["O", 0.7705, 0.9855, 0.875], ["O", 0.714, 0.2768, 0.726], ["N", 0.303, 0.6109, 0.7583], ["O", 0.6936, 0.1093, 0.8448], ["O", 0.0005, 0.3354, 0.9269], ["P", 0.9381, 0.6709, 0.8048], ["P", 0.9669, 0.4807, 0.8422], ["O", 0.8682, 0.4371, 0.8673], ["P", 0.5558, 0.897, 0.7502], ["N", 0.5296, 0.2378, 0.6467], ["Al", 0.5618, 0.973, 0.9352], ["P", 0.8306, 0.2197, 0.6346], ["O", 0.6755, 0.6787, 0.7731], ["P", 0.7716, 0.5151, 0.9478], ["O", 0.1274, 0.946, 0.7532], ["P", 0.6759, 0.6722, 0.6209], ["O", 0.4696, 0.0361, 0.8139], ["O", 0.7781, 0.8228, 0.9099], ["P", 0.2976, 0.1739, 0.9337], ["O", 0.9811, 0.6226, 0.8332], ["O", 0.9621, 0.0754, 0.91], ["O", 0.3101, 0.6725, 0.6105], ["O", 0.7049, 0.5378, 0.8749], ["O", 0.2003, 0.7467, 0.6462], ["O", 0.1519, 0.3291, 0.6963], ["O", 0.3255, 0.9408, 0.7752], ["O", 0.2455, 0.317, 0.6443], ["O", 0.5988, 0.6982, 0.8737], ["O", 0.413, 0.2305, 0.9111], ["O", 0.3576, 0.1913, 0.9621], ["O", 0.8669, 0.7458, 0.816], ["P", 0.2451, 0.5465, 0.8322], ["P", 0.0864, 0.8813, 0.943], ["O", 0.3693, 0.6075, 0.9644], ["O", 0.0089, 0.7784, 0.9221], ["P", 0.6817, 0.291, 0.6571], ["O", 0.3361, 0.1573, 0.7995], ["O", 0.8039, 0.2824, 0.7729], ["Al", 0.661, 0.64, 0.901], ["N", 0.051, 0.4848, 0.777], ["N", 0.5329, 0.8462, 0.8437], ["O", 0.6437, 0.8331, 0.739], ["O", 0.0421, 0.1049, 0.7217], ["P", 0.2108, 0.5575, 0.7845], ["P", 0.707, 0.4043, 0.8706], ["O", 0.6599, 0.3943, 0.9649], ["O", 0.6269, 0.7722, 0.9618], ["N", 0.7264, 0.3906, 0.6815], ["O", 0.0353, 0.1988, 0.9708], ["O", 0.3933, 0.9799, 0.627], ["P", 0.4148, 0.0966, 0.7881], ["P", 0.1659, 0.2013, 0.7028], ["Al", 0.0472, 0.2067, 0.9349], ["P", 0.8083, 0.9693, 0.9054], ["Al", 0.7472, 0.7961, 0.8051], ["P", 0.1788, 0.6187, 0.6284], ["O", 0.176, 0.8498, 0.963], ["O", 0.0474, 0.5635, 0.6107], ["O", 0.0539, 0.4982, 0.9667], ["Al", 0.1237, 0.4675, 0.6903], ["O", 0.4614, 0.7944, 0.9289], ["N", 0.6554, 0.2962, 0.8948], ["N", 0.1623, 0.5012, 0.6509], ["O", 0.3038, 0.226, 0.7111], ["O", 0.5565, 0.1644, 0.5979], ["Al", 0.4392, 0.8522, 0.8112], ["O", 0.5926, 0.6725, 0.8226], ["O", 0.666, 0.6679, 0.6505], ["N", 0.9909, 0.8614, 0.6502], ["N", 0.1051, 0.4869, 0.8494], ["N", 0.8411, 0.5305, 0.7882], ["Al", 0.0161, 0.9383, 0.7277], ["P", 0.3336, 0.898, 0.6571], ["P", 0.0996, 0.9533, 0.6717], ["O", 0.207, 0.018, 0.9261], ["O", 0.7274, 0.0183, 0.9229], ["O", 0.1724, 0.7486, 0.7441], ["P", 0.1657, 0.8477, 0.7665], ["O", 0.5086, 0.597, 0.9241], ["P", 0.6967, 0.9729, 0.8468], ["O", 0.3377, 0.1635, 0.6092], ["O", 0.7844, 0.9505, 0.8262], ["O", 0.5377, 0.8744, 0.7812], ["O", 0.6666, 0.0605, 0.7468], ["P", 0.1393, 0.3516, 0.6362], ["O", 0.6405, 0.7806, 0.6073], ["O", 0.8305, 0.9229, 0.7761], ["O", 0.8458, 0.8053, 0.7329], ["O", 0.9932, 0.9877, 0.6062], ["O", 0.575, 0.011, 0.9685], ["N", 0.0837, 0.7721, 0.7919], ["O", 0.2525, 0.9814, 0.6642], ["O", 0.8639, 0.6383, 0.9663], ["P", 0.8234, 0.4209, 0.7075], ["N", 0.8372, 0.7153, 0.6085], ["P", 0.2872, 0.7033, 0.7353], ["O", 0.6372, 0.3321, 0.8433], ["P", 0.505, 0.169, 0.8979], ["O", 0.7159, 0.1597, 0.6587], ["N", 0.4275, 0.8493, 0.7312], ["P", 0.4527, 0.1433, 0.6218], ["O", 0.2232, 0.449, 0.8051], ["O", 0.1162, 0.1016, 0.6747], ["N", 0.5398, 0.1834, 0.7681], ["O", 0.0695, 0.8834, 0.6993], ["O", 0.1358, 0.373, 0.6052], ["Al", 0.5571, 0.1484, 0.8427], ["P", 0.521, 0.6863, 0.8479], ["O", 0.8678, 0.4617, 0.9339], ["P", 0.6713, 0.2032, 0.7536], ["N", 0.2773, 0.6779, 0.8104], ["P", 0.7533, 0.8054, 0.7554], ["O", 0.2283, 0.6247, 0.7085], ["O", 0.9472, 0.4001, 0.6995], ["O", 0.8845, 0.37, 0.8189], ["O", 0.4913, 0.0588, 0.9176], ["N", 0.3649, 0.5666, 0.8513], ["O", 0.2233, 0.2557, 0.9295], ["O", 0.44, 0.0995, 0.8704], ["P", 0.9848, 0.8535, 0.6186], ["O", 0.7997, 0.3504, 0.6322], ["P", 0.9003, 0.4275, 0.7875], ["O", 0.0149, 0.9489, 0.9597], ["P", 0.4915, 0.6914, 0.9441], ["O", 0.5797, 0.5275, 0.606], ["O", 0.7089, 0.5533, 0.9255]]}, "definitions": "The barrier for holes is the channel's valence edge less the insulator's, and that for electrons is the insulator's conduction edge less the channel's. By our own rule, the glass's valence edge passes over one filled level for every 20 anions, which in oxides usually puts it 0.2 to 0.7 eV under the highest, and with nitrogen can put it further. Its conduction edge passes over up to as many empty levels that are spread over fewer than ten atoms.", "notes_on_the_results": {"why_null": "Most of this design's stacks have no gap, so charge can cross their interfaces and pin the line-up. The mean barriers are left null, as are those of each stack with no gap."}, "run_times": ["r²SCAN and HSE06 on the channel's crystal (4 atoms): 11 s on 16 vCPUs (Intel Xeon).", "melt, quench and vibrations of the glass with PET-MAD, 6 runs (108 atoms): 1,962 to 2,296 s each on 4 vCPUs (AMD EPYC).", "r²SCAN relaxation of the glass in the DFT code, 6 runs (108 atoms): 320 to 1,311 s each on 16 vCPUs (AMD EPYC, Intel Xeon).", "levels of the glass in the DFT code, once with HSE06 and twice with dielectric-dependent PBE0, 6 runs (108 atoms): 285 to 756 s each on 16 vCPUs (Intel Xeon).", "melt and quench of the insulator on the channel with PET-MAD, 10 runs (300 atoms): 749 to 3,875 s each on 16 vCPUs (AMD EPYC, Intel Xeon).", "r²SCAN relaxation of the stack in the DFT code, 10 runs (390 atoms): 839 to 1,822 s each on 16 vCPUs (Intel Xeon)."]}